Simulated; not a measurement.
{"step": "Si–F → bare Si + F in a nearby bond", "site": "a dangling bond on Si, backed by one Ge, one O and one Si", "place": "0.6 Å into the Si₀.₇₅Ge₀.₂₅ from interface 1, the upper (001) face of Si₀.₇₅Ge₀.₂₅ under SiO₂", "stack": "HfO₂/SiO₂ on Si₀.₇₅Ge₀.₂₅(001)", "series": ["the step X–F → bare X + F in a nearby bond (X is the site's own atom), at the dangling bonds in a stack of HfO₂/SiO₂ on Si₀.₇₅Ge₀.₂₅(001)"], "model": "The clean cell has 289 atoms and is 10.9 × 10.9 Å in the plane. It repeats 16 Å of Si₀.₇₅Ge₀.₂₅, 6 Å of amorphous SiO₂, 10 Å of amorphous HfO₂ and 6 Å of amorphous SiO₂, with no vacuum. The cell is a periodic stack of 16 Å of Si₀.₇₅Ge₀.₂₅(001), at Si's r²SCAN lattice in the plane, and 10 Å of amorphous HfO₂, of about 9.5 g/cm³, with 6 Å of amorphous SiO₂ between them on each side. The alloy is ordered, and its outermost plane on each face is all Si. The channel's two faces have 24 Si–O and 4 Si–H bonds, and 2 Si–Si between their own atoms. The film has just enough oxygen to close every shell. The learned potentials NEP89 and PET-MAD melted the film and cooled it over about 160 ps, with restraints that kept the faces' chosen bonds, the layers and a small dipole, and kept it from crystallising. It was chosen from several such quenches for a clean gap and a weak field in the channel, in r²SCAN, as HfO₂/SiO₂ on Si(001), whose elements were then changed. r²SCAN made and undid 12 defects in it, to let it settle, and relaxed its atoms and its period. A real interface has many local structures, and this is only one model.", "method": "Plane-wave PAW DFT in our DFT code, with waves that fade out about a cutoff of 510 eV and end at 561, the one k-point (¼, ¼, ¼) and 0.01 eV of Gaussian smearing. A model of springs sketched routes for this step, with its possible partners and the sides from which they meet. A learned potential followed those, and proposed 4 routes. The meta-GGA r²SCAN took a single point at each one's top, and relaxed the ends of the lowest 2, with all atoms free in a fixed lattice. It ran a climbing-image nudged elastic band of five inner images on 1 of them. The screened hybrid HSE06 then relaxed that route's ends and band again. The values in the double range-separated hybrid HISS are single points on HSE06's structures. The values in the GGA RPBE are single points on r²SCAN's structures. The periodic images of each stage's fitted dipole are removed by this study's own model of layered dielectrics. Every functional's start, top and end were solved with a search for lower electronic states. This is one step at one site of one model, and another mechanism can be lower. The energies have no vibrations, tunnelling or temperature.", "known_errors": "Against 10 measured activation energies of H₂'s reaction with dangling bonds and of the H's loss, with zero-point terms, HSE06 was 0.35 eV off on average (16% of their size). That missed our marks, but beat predicting no change between like cases. The others' mean misses were: HISS 0.36 eV (17%), r²SCAN 0.39 eV (18%). At the Si and Ge of a channel, its barriers counted from H₂ in the gas were on average 0.33 eV too low (21%), and its energies to free an H atom 0.48 eV too high (18%). Some of the measured barriers count from H₂ dissolved in the oxide, which could move that first error by 0.1 eV (6%) either way. Those are all in Si, SiGe, SiC or SiO₂, and no other material's, passivant's or step's energy was checked. In 162 cases drawn at random, a wider search from another seed found a top over 0.1 eV lower in r²SCAN for 11, by up to 1.05 eV (65% of its barrier). In 124 cases, VASP's r²SCAN barrier on the same structures differed by 0.01 eV on average (0.9%). A site alone was relaxed once from the clean stack's structure, with no search for lower forms. ", "notes": ["In HSE06 the path passes a well of at least 0.84 eV, so it is more than one step, and only one of its tops was climbed.", "In r²SCAN F290 ends on Si96 alone, and not midway in a bond.", "In r²SCAN the top still has the end's bonds unstretched. They change between other images, where a top of their own wasn't climbed, and could be higher.", "In r²SCAN the path passes a well of at least 0.80 eV, so it is more than one step, and only one of its tops was climbed.", "The two paths differ in whether Si88–F290 changes, so some of the functionals' spread may come from that.", "In HSE06, HISS and r²SCAN the top is lower with more unpaired spins than the path had, and has that state's energy, without a relaxation of its own."], "conventions": "The reaction energy is the end's less the start's. Each is this route's own local minimum, with the reactants or the products side by side, and their lowest form can lie well under it. Atoms keep their numbers in the clean stack, but for added ones and the site's own H, which follow those, and z runs across the layers. Each near atom is given in one periodic image, so a bond may cross the cell's edge. An IAO charge is an atom's charge in our DFT code's intrinsic atomic orbitals.", "bonds_in_HSE06": {"broken": ["Si88–Si96", "Si91–F290"], "formed": ["Si88–F290", "Si96–F290"]}, "barrier_eV": {"HSE06": 3.02, "HISS": 3.19, "r²SCAN": 2.88, "RPBE": 2.87}, "reverse_barrier_eV": {"HSE06": 0.71, "HISS": 0.71, "r²SCAN": 0.6, "RPBE": 0.65}, "reaction_energy_eV": {"HSE06": 2.31, "HISS": 2.48, "r²SCAN": 2.29, "RPBE": 2.22}, "agreement_of_the_functionals": {"spread_of_the_barrier": "0.32 eV, or 11% of HSE06's barrier", "all_give_the_reaction_energy_one_sign": true}, "paths": {"HSE06": {"distance_along_it_angstrom": [0.0, 1.65, 3.2, 4.52, 6.09, 7.22, 8.69], "uncorrected_energy_eV": [0.0, 2.27, 1.43, 1.88, 2.29, 3.03, 2.31], "lengths_angstrom": {"Si88–Si96": [2.37, 2.34, 2.34, 2.32, 2.33, 3.05, 3.46], "Si88–F290": [3.17, 1.9, 1.63, 1.65, 2.43, 2.64, 2.09], "Si91–F290": [1.6, 2.3, 3.13, 3.4, 4.12, 3.69, 3.2], "Si96–F290": [4.07, 3.13, 3.16, 2.74, 1.86, 1.64, 1.65]}}, "r²SCAN": {"distance_along_it_angstrom": [0.0, 1.66, 3.16, 4.48, 6.09, 7.12, 8.53], "uncorrected_energy_eV": [0.0, 2.25, 1.44, 1.9, 2.18, 2.93, 2.29], "lengths_angstrom": {"Si88–Si96": [2.37, 2.34, 2.34, 2.32, 2.34, 3.0, 3.46], "Si88–F290": [3.18, 1.93, 1.63, 1.66, 2.53, 2.68, 2.11], "Si91–F290": [1.6, 2.31, 3.14, 3.37, 4.16, 3.71, 3.22], "Si96–F290": [4.08, 3.12, 3.15, 2.73, 1.8, 1.65, 1.65]}}}, "rates": {"about": "Estimates as (kT/h) exp(−barrier/kT), with any zero-point term above, and with no entropy or tunnelling. They are for atoms that already lie as at that end, so the supply of a reactant isn't in them. A barrier under 0.15 eV has none, nor has a path with no top between its ends, or an end that is held or that lies over a dip. The isotope ratio is from the harmonic partition functions of the modes above. An error of 0.1 eV is a factor of 18 at 125 °C, and of 6 at 400 °C.", "forward at 125 °C": {"log10_per_second": {"HSE06": -25.3, "HISS": -27.5, "r²SCAN": -23.5, "RPBE": -23.4}, "spread_in_decades": 4.1}, "forward at 400 °C": {"log10_per_second": {"HSE06": -9.5, "HISS": -10.7, "r²SCAN": -8.4, "RPBE": -8.3}, "spread_in_decades": 2.4}, "reverse at 125 °C": {"log10_per_second": {"HSE06": 3.9, "HISS": 3.9, "r²SCAN": 5.3, "RPBE": 4.7}, "spread_in_decades": 1.4}, "reverse at 400 °C": {"log10_per_second": {"HSE06": 7.8, "HISS": 7.8, "r²SCAN": 8.7, "RPBE": 8.3}, "spread_in_decades": 0.9}}, "electrons_in_HSE06": {"gap of Si₀.₇₅Ge₀.₂₅, eV": 0.91, "start": {"iao_charges": {"F290": -0.54, "Si91": 1.13, "Si88": -0.17, "Si96": 1.11}}, "top": {"iao_charges": {"F290": -0.55, "Si91": 0.58, "Si88": -0.17, "Si96": 1.47}, "hirshfeld_spins": {"Si91": -0.25, "Si88": 0.16}, "localised orbitals over the valence edge of Si₀.₇₅Ge₀.₂₅": [{"eV": 0.03, "spin": "down", "filling": 1.0, "largest_shares": {"Si91": 0.27, "Si88": 0.17}}, {"eV": 0.06, "spin": "up", "filling": 1.0, "largest_shares": {"Si88": 0.25, "Si91": 0.1, "F290": 0.04, "Si70": 0.04}}, {"eV": 1.36, "spin": "down", "filling": 0.0, "largest_shares": {"Si88": 0.16, "Si91": 0.15, "Ge80": 0.05, "Ge81": 0.05}}]}, "end": {"iao_charges": {"F290": -0.5, "Si91": 0.32, "Si88": 0.24, "Si96": 1.48}, "localised orbitals over the valence edge of Si₀.₇₅Ge₀.₂₅": [{"eV": -0.08, "spin": "both", "filling": 1.0, "largest_shares": {"Si91": 0.27, "Si88": 0.1, "Ge81": 0.05, "Ge73": 0.04}}]}}, "ends_in_HSE06": {"start": [{"atom": "F290", "bonds_angstrom": {"Si91": 1.601}}, {"atom": "Si91", "bonds_angstrom": {"F290": 1.601, "O97": 1.648, "Si88": 2.312, "Ge81": 2.328}, "bond_angles_degrees": [104.1, 106.9, 108.2, 108.5, 112.6, 116.5]}, {"atom": "Si88", "bonds_angstrom": {"Si91": 2.312, "Si75": 2.354, "Si96": 2.366, "Ge80": 2.403}, "bond_angles_degrees": [98.7, 105.1, 107.5, 109.2, 111.9, 121.9]}, {"atom": "Si96", "bonds_angstrom": {"O99": 1.626, "O107": 1.643, "Si88": 2.366, "Ge87": 2.444}, "bond_angles_degrees": [100.3, 103.7, 104.3, 106.4, 114.7, 125.3]}], "end": [{"atom": "F290", "bonds_angstrom": {"Si96": 1.648, "Si88": 2.086}, "bond_angles_degrees": [135.8]}, {"atom": "Si91", "bonds_angstrom": {"O97": 1.704, "Si88": 2.297, "Ge81": 2.405}, "bond_angles_degrees": [84.7, 101.1, 102.1]}, {"atom": "Si88", "bonds_angstrom": {"F290": 2.086, "Si91": 2.297, "Si75": 2.325, "Ge80": 2.37}, "bond_angles_degrees": [86.7, 93.7, 104.7, 114.1, 115.6, 128.3]}, {"atom": "Si96", "bonds_angstrom": {"O99": 1.603, "O107": 1.619, "F290": 1.648, "Ge87": 2.426}, "bond_angles_degrees": [94.5, 101.4, 104.9, 107.7, 107.7, 137.0]}]}, "near_atoms_in_HSE06_angstrom": {"start": {"F290": [2.15, -2.74, 0.91], "Si96": [-1.39, -0.84, 0.29], "O107": [-0.73, -0.6, 1.78], "Si88": [0.08, -1.8, -1.29], "O100": [1.56, 1.57, 1.36], "Ge87": [-2.6, 0.85, -1.0], "O99": [-2.57, -1.92, 0.54], "Si75": [1.46, -0.49, -2.68], "Si175": [0.16, -1.17, 3.02], "Si83": [2.9, 0.92, -1.47], "O205": [1.59, -0.41, 3.03], "Si275": [2.53, 0.69, 2.33], "Si91": [1.28, -3.46, -0.21], "O129": [0.38, -2.76, 2.85], "O103": [3.74, 0.0, 1.48], "Ge80": [-1.31, -3.2, -2.67], "O97": [0.2, -4.54, 0.41], "Si95": [-3.79, -2.92, 0.11], "Si94": [-0.92, 5.2, -0.03], "Si67": [2.82, -1.87, -4.02], "Si217": [0.87, -4.18, 3.48], "Ge81": [2.83, -4.62, -1.5], "Ge73": [1.42, 4.86, -2.82], "O272": [2.32, -4.7, 2.92], "Si90": [3.89, 4.71, -0.11], "Si70": [0.07, -4.56, -4.07], "O101": [4.3, -5.37, 1.24], "Si119": [3.84, -5.29, 2.78]}, "top, those over 0.1 Å from the start": {"F290": [0.0, 0.0, 0.0], "Si96": [-1.45, -0.58, 0.48], "O107": [-1.06, -0.65, 2.08], "Si88": [0.15, -2.03, -1.68], "O100": [1.56, 1.72, 1.42], "Ge87": [-2.71, 0.88, -0.99], "O99": [-2.36, -1.94, 0.33], "Si75": [1.48, -0.5, -2.78], "O205": [1.47, -0.31, 3.02], "Si91": [1.07, -3.51, -0.36], "O129": [0.48, -2.71, 2.79], "Ge80": [-1.48, -3.3, -2.78], "O97": [0.07, -4.61, 0.33], "Si95": [-3.7, -2.85, 0.07], "Si94": [-1.03, 5.11, -0.07], "Ge81": [2.87, -4.55, -1.41], "O272": [2.37, -4.65, 2.85]}, "end, those over 0.1 Å from the start": {"F290": [-0.28, -0.73, -0.41], "Si96": [-1.63, -0.58, 0.52], "O107": [-0.98, -0.52, 2.01], "Si88": [0.55, -2.23, -1.61], "Ge87": [-2.74, 0.96, -0.99], "O99": [-2.46, -1.94, 0.41], "Si75": [1.56, -0.52, -2.81], "Si175": [0.07, -1.12, 3.1], "O205": [1.48, -0.34, 3.02], "Si91": [1.38, -3.4, 0.18], "Si67": [2.92, -1.88, -4.12], "Ge81": [2.75, -4.51, -1.46]}}, "run_times": ["r²SCAN relaxation in our DFT code (289 atoms): 197 s on 16 vCPUs (AMD EPYC).", "r²SCAN single point with a search for lower states in our DFT code, 6 runs (289 atoms): 241 to 1,086 s each on 32 vCPUs (AMD EPYC, AMD EPYC 9755, Intel Xeon).", "sketches of the reaction's routes from a model of springs: 5 s on 2 vCPUs (AMD EPYC).", "searches for saddles and their ends with a learned potential, and not DFT (289 atoms): 41 s on one shared H100.", "r²SCAN single point in our DFT code, 4 runs (289 atoms): 186 to 313 s each on 16 vCPUs (AMD EPYC, AMD EPYC 9755, Intel Xeon).", "r²SCAN relaxation of a reaction's end in our DFT code, 4 runs (289 atoms): 195 to 359 s each on 16 vCPUs (AMD EPYC, Intel Xeon).", "r²SCAN relaxation of a reaction's end in our DFT code (289 atoms): 15 s on one H100.", "r²SCAN elastic band in our DFT code (289 atoms): 1,519 s on 32 vCPUs (AMD EPYC).", "HSE06 relaxation in our DFT code (289 atoms): 642 s on 32 vCPUs (AMD EPYC).", "HSE06 single point with a search for lower states in our DFT code (289 atoms): 87 s on one H200.", "HSE06 relaxation of a reaction's end in our DFT code, 2 runs (289 atoms): 439 to 639 s each on 32 vCPUs (AMD EPYC).", "HSE06 elastic band in our DFT code (289 atoms): 206 s on one H100.", "HSE06 single point with a search for lower states in our DFT code, 5 runs (289 atoms): 81 to 163 s each on one H100.", "HSE06 relaxation of a reaction's end in our DFT code (289 atoms): 24 s on one H100.", "HISS single point with a search for lower states in our DFT code, 6 runs (289 atoms): 102 to 154 s each on one H100.", "RPBE single point with a search for lower states in our DFT code, 6 runs (289 atoms): 91 to 978 s each on 32 vCPUs (AMD EPYC, Intel Xeon)."]}